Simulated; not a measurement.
{"formula": "Ba2Zn3InGe4", "space_group": "P-4m2", "property": "relaxed structure and formation energy", "method": {"name": "r²SCAN", "program": "dft", "known_error": "On alloys and other crystals with few anions or none in our tests, it missed measured formation enthalpies by 0.05 eV per atom and volumes by 1.5% on average. Its competing phases and elements may have used any of our builds. Put on one zero, their energies agreed within 0.13 meV per atom in nine of ten, but about one magnetic run in fifty ended in another state."}, "notes": ["A learned potential took the relaxation's first steps, and DFT finished it. No distortion of lower symmetry was looked for, except any that an order of spins or orbitals brings, so the crystal may be unstable against one.", "The hull is built from a list of measured and predicted phases of these elements, in the same method. Most of those were relaxed by a learned potential and then loosely by DFT, which in a few left the potential's cell as it was.", "The states at the Fermi level are averaged over about 0.1 eV.", "A label such as Zn1 counts that element's sites, in the structure's order.", "Our list of phases has no other structure of this formula, so none was compared."], "values": {"formation_energy_eV_per_atom": -0.427, "energy_above_hull_meV_per_atom": 19, "cohesive_energy_eV_per_atom": 3.07, "band_gap_eV": 0.0, "states_at_fermi_level_per_eV_per_atom": 0.21, "unenhanced_sommerfeld_coefficient_mJ_per_K2_per_mol_of_atoms": 0.5, "density_g_per_cm3": 6.38, "volume_Å3_per_atom": 22.8, "magnetic_order": "none", "dimensions_of_bonding": 3, "is_polar": false, "nearest_neighbours_Å": {"Zn–Ge": 2.58, "In–Ge": 2.76, "Ba–Ge": 3.46}, "neighbours": {"Ba": "8 Ge (4 at 3.46 and 4 at 3.50 Å), 6 Zn (4 at 3.51 and 2 at 3.62 Å) and 2 In at 3.62 Å", "Zn1": "4 Ge at 2.76 Å, 4 In at 3.25 Å and 4 Ba at 3.62 Å", "Zn2": "5 Ge (1 at 2.58 and 4 at 2.64 Å) and 4 Ba at 3.51 Å", "In": "4 Ge at 2.76 Å, 4 Zn at 3.25 Å and 4 Ba at 3.62 Å", "Ge1 and Ge2": "4 Zn at 2.64 Å, 4 Ge at 3.25 Å and 4 Ba at 3.46 Å", "Ge3": "3 Zn (1 at 2.58 and 2 at 2.76 Å), 2 In at 2.76 Å and 4 Ba at 3.50 Å"}, "lowest_mixture_of_other_formulas": [{"formula": "BaZn2Ge2", "space_group": "I4/mmm", "share_of_atoms": 0.75, "formation_energy_eV_per_atom": -0.446, "structure_is_from": "the Materials Project"}, {"formula": "BaIn4", "space_group": "I4/mmm", "share_of_atoms": 0.125, "formation_energy_eV_per_atom": -0.513, "structure_is_from": "the Materials Project"}, {"formula": "BaGe2", "space_group": "Pnma", "share_of_atoms": 0.075, "formation_energy_eV_per_atom": -0.631, "structure_is_from": "the Materials Project"}, {"formula": "Ge", "share_of_atoms": 0.05}], "energy_above_that_mixture_meV_per_atom": 19}, "structure": {"cell": {"a": 4.603, "c": 10.76}, "sites": [["Ba", "2g", 0, 0.5, 0.2595], ["Zn", "1a", 0, 0, 0], ["Zn", "2g", 0, 0.5, 0.6193], ["In", "1b", 0.5, 0.5, 0], ["Ge", "1c", 0.5, 0.5, 0.5], ["Ge", "1d", 0, 0, 0.5], ["Ge", "2g", 0, 0.5, 0.8591]], "relaxed_in": "r²SCAN", "before_relaxation": {"source": "a calculated one from the Alexandria database", "space_group": "P-4m2", "cell": {"a": 4.641, "c": 10.919}, "sites": [["Ba", "2g", 0, 0.5, 0.2589], ["Zn", "1a", 0, 0, 0], ["Zn", "2g", 0, 0.5, 0.6203], ["In", "1b", 0.5, 0.5, 0], ["Ge", "1c", 0.5, 0.5, 0.5], ["Ge", "1d", 0, 0, 0.5], ["Ge", "2g", 0, 0.5, 0.8584]]}}, "notes_on_the_results": {"notes": ["The formation energy is relative to bcc Ba, hcp Zn, tetragonal In and diamond Ge.", "No lower state came from starting with parallel spins."]}, "run_times": {"relaxation_and_ground_state": ["The learned potential PET-MAD, first guess at the structure, which DFT may not use (10 atoms): 13 s on 4 vCPUs (AMD EPYC).", "r²SCAN single point, 5 runs (10 atoms): from 15 s (144 k-points, light settings) to 25 s (384 k-points) on 4 vCPUs (AMD EPYC), summing to 1.7 min.", "r²SCAN relaxation (10 atoms, 192 k-points, 5 steps): 11 s on 16 vCPUs (AMD EPYC).", "r²SCAN single point with band energies (10 atoms, 196 k-points, bands at 121 k-points): 17 s on 16 vCPUs (AMD EPYC).", "Together these used 15 vCPU-minutes."]}}